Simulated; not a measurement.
{"series": "The resistivity of Cr in place of an atom in conductors for wiring (those whose own defects typically add over 60 µΩ·cm per at.%)", "what_changes": "the conductor, and the site in a compound", "about": "These values are gathered from the members' own records, and the series may have further members that aren't given here. A pair of members is compared in the methods that have both. The methods disagree on it if two put it in opposite orders, each by more than any stated margin, and it's otherwise too close to tell if one is within that margin. Signs are counted likewise. A percentage is null where the mean size is within the margin. Agreement between methods doesn't show that they're right.", "quantities": [{"quantity": "the added resistivity in the dilute limit, in µΩ·cm per at.%, as a mean over directions", "methods_and_checks": ["The cold residual resistivity of a lone relaxed defect, by plane-wave PAW DFT, with no spin–orbit coupling. This method passed its lab check on elemental metals. The main method differed from the measured residual resistivities of 67 solutes and vacancies, in 12 elemental metals, by 30% on average, where our limit for passing is 35%. The 6 vacancies were off by a factor of 1.6 on average (5 too high), and the 12 solutes in cobalt by a factor of 1.6 on average (11 too low). The worst was a magnetic solute, too low by a factor of 4.9 in r²SCAN, but within a quarter in three other functionals. The main method differed from 6 less certain values, among them Ru's only two, by a factor of 2.3 on average. We found no measurement for Rh, Ir or a compound."], "members": [{"member": "MoSi2: Cr on the Mo site", "note": "Its final runs have a smearing of 0.03 eV, in place of our usual 0.1, unless this note says otherwise. Defects add very much in this crystal, as they do in semimetals. The value is only the slope at vanishing concentration, with the pure, cold crystal's Fermi level. A whole at.% would shift and blur the bands, and may add far less, as it may at room temperature. The small cell's value is 25% lower, so the large one's may not have converged. In r²SCAN and LAK the program warns that the defect's disturbance fills the supercell.", "r²SCAN": 2.07, "PBEsol": 1.82, "RPBE": 1.91, "LAK": 1.91}, {"member": "MoSi2: Cr on the Si site", "note": "Its final runs have a smearing of 0.03 eV, in place of our usual 0.1, unless this note says otherwise. Defects add very much in this crystal, as they do in semimetals. The value is only the slope at vanishing concentration, with the pure, cold crystal's Fermi level. A whole at.% would shift and blur the bands, and may add far less, as it may at room temperature.", "r²SCAN": 223.0, "PBEsol": 202.0, "RPBE": 213.0}], "agreement": {"margin": 0.1, "PBEsol against r²SCAN": {"on_each_member's_sign": {"agree": 2, "disagree": 0}, "on_each_pair's_order": {"agree": 1, "disagree": 0}, "mean_difference": -10.6, "mean_absolute_difference_as_percent_of_the_mean_size": 9.4, "mean_absolute_difference_in_changes_between_members_as_percent_of_their_mean_size": 9.4}, "RPBE against r²SCAN": {"on_each_member's_sign": {"agree": 2, "disagree": 0}, "on_each_pair's_order": {"agree": 1, "disagree": 0}, "mean_difference": -5.08, "mean_absolute_difference_as_percent_of_the_mean_size": 4.5, "mean_absolute_difference_in_changes_between_members_as_percent_of_their_mean_size": 4.5}}}]}